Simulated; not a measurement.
{"material": "amorphous SiO₂/largely crystalline HfO₂ with an oxide layer of 75% Dy and 25% B", "family": "dipole layers between amorphous silica and largely crystalline hafnia", "design": {"dopant": "Dy", "codopant": "B", "share": 25}, "added_cations_1e14_per_cm2": {"B": 1.81, "Dy": 5.44}, "method": "Learned potentials made this structure. NEP89 quenched the two films, and PET-MAD relaxed them, and then, with every mass set to 25 u, melted the middle of the stack at 5000 K, held it at 3200 K for 4.5 ps, cooled it to 1400 K in 9 ps and then to 100 K, and relaxed it. r²SCAN in our DFT code at 500 eV (PAW, Γ point, dipole correction) then relaxed it for up to 12 steps, towards 0.12 eV/Å. Atoms tagged 0 stayed where the potentials put them, and those tagged 2 moved as one body. The undoped stacks' and crystalline oxides' values were calculated beforehand in our DFT code, with the same PAW files. A threshold shift is the vacuum step of a blank, which is the same stack with a layer of HfO₂, less this stack's. The learned potential is poor for open 4f shells, so it melted Y in place of Dy, and only the DFT relaxation tells the two apart. There Dy is trivalent, with its 4f electrons held in the core, so their levels are left out of the gap.", "check_against_measurements": "This method missed its check: for six elements, differences between mean shifts were 0.32 V off, where 0.25 was allowed and predicting no change gives 0.44. That supports a large change's direction, and not its size. The other quantities are unchecked. No measured shift was compared for B. Measured with Dy alone, in other stacks: about −0.25 V from a 1 nm cap, of which an unknown share reached the interface (Van Elshocht et al., Journal of Vacuum Science and Technology B 27, 209, 2009).", "limits": "There is no silicon channel, gate metal or fixed charge, and the layer was put at the interface by hand. The potentials have no explicit long-range electrostatics. PET-MAD's energies favour large dipoles more than r²SCAN's do, so it probably exaggerates differences between layers. The slab's free faces can set its gap. The melt's height is fixed by an assumed volume for each oxide, which the added thickness mostly repeats.", "note": "This is one small glass. Its step scatters from glass to glass by 0.6 to 1.2 V, depending on the layer, so only the mean of many is a prediction. A state's shares are as our DFT code divides it among the atoms, and another division would give other shares.", "caution": "Some of these results are doubtful; see the notes after them.", "zero_of_the_shifts": "The blank only adds HfO₂ to HfO₂, which should shift nothing, yet its vacuum step lies 0.26 ± 0.05 V from that of the stack with no layer, for an unknown cause. So the zero of these shifts is unsure by about that much, and those from the blank were mostly more negative than the measured ones. This layer's mean shift is negative from the blank and positive from the stack with no layer, so the calculation doesn't show which way it moves a threshold.", "threshold_shift_of_all_cells_V": {"mean": -0.259, "standard_error": 0.069, "cells": 128, "mean_from_the_stack_with_no_layer": 0.006}, "r2SCAN": {"vacuum_step_hafnia_less_silica_eV": -0.546, "slab_gap_eV": 4.206, "highest_filled_state_shares": {"O": 0.95, "Si": 0.0, "Hf": 0.05, "Dy": 0.0, "B": 0.0}, "lowest_empty_state_shares": {"O": 0.48, "Si": 0.03, "Hf": 0.41, "Dy": 0.08, "B": 0.0}, "threshold_shift_V": -1.08, "largest_force_left_eV_per_angstrom": 1.399, "dopants": {"B": {"effective_coordination_number": 3.0, "oxygen_bond_angstrom": 1.369, "share_of_its_oxygens_on_Si": 0.33, "share_of_its_oxygens_on_Hf": 0.33}, "Dy": {"effective_coordination_number": 5.47, "oxygen_bond_angstrom": 2.27, "share_of_its_oxygens_on_Si": 0.41, "share_of_its_oxygens_on_Hf": 0.55}}, "Si_O_Si_bridges": 40, "oxygens_on_one_Si": 16, "O_O_bonds": 0}, "structure_from_the_learned_potentials": {"cell_angstrom": [10.5, 10.5, 29.0], "elements": "O O O Si O Si Si Si O O O O O O Si O Si Si O O O O O O Si O Si O O Si Si Si O Si O O O Si Si O O O O O O O O Si O O O Si O Si O O O O O O Si O Si O Si O Si O Si O Si O O O O O O O Hf O O O O O O Hf Hf Hf O Hf O Hf O O Hf O O O O O O O O O O Hf O O Hf O O O O Hf O Hf Hf O O O O Hf O Hf O O Hf O O O Hf Hf O O Hf Hf Hf Hf O Hf Hf O O Hf O O Dy Dy O O Dy O Dy O O O B O O Dy O Dy B O", "tags": "10100011111111100111100011000101010111110011101110101110000000100111000011211211212212221111122212121121122211221111222221211221111121222221222111111111111111111111", "positions_angstrom": [[6.784, 7.481, 13.25], [4.009, 0.845, 5.753], [3.244, 2.314, 12.282], [4.506, 9.771, 5.868], [3.148, 3.468, 6.22], [2.521, 4.906, 6.817], [3.601, 4.967, 9.775], [8.475, 3.035, 9.07], [5.282, 2.383, 13.943], [9.205, 8.308, 10.187], [9.247, 3.74, 13.291], [0.655, 9.925, 11.892], [2.446, 4.428, 10.73], [7.079, 5.931, 15.29], [7.191, 9.519, 17.73], [4.399, 2.02, 8.113], [7.486, 9.611, 6.059], [5.329, 2.548, 9.323], [3.042, 1.315, 14.747], [4.716, 0.144, 12.649], [7.308, 1.12, 14.222], [7.993, 0.663, 5.918], [10.472, 0.589, 6.302], [8.596, 8.468, 5.645], [4.619, 10.499, 10.96], [7.06, 6.245, 10.853], [9.773, 7.464, 6.201], [3.448, 8.718, 5.157], [9.188, 4.302, 8.33], [4.022, 1.498, 13.459], [3.411, 1.947, 6.815], [5.97, 6.704, 14.442], [0.634, 7.739, 5.311], [9.686, 2.892, 12.015], [2.069, 1.305, 7.474], [3.123, 9.901, 10.763], [8.949, 3.176, 10.599], [9.903, 10.38, 12.829], [2.259, 3.594, 12.132], [6.863, 2.872, 8.987], [2.666, 6.396, 6.109], [0.243, 10.16, 8.698], [9.377, 1.319, 12.317], [4.868, 3.988, 9.876], [0.783, 3.594, 15.498], [9.349, 5.873, 6.128], [5.621, 9.58, 9.989], [1.838, 8.999, 11.233], [1.288, 8.185, 9.938], [8.902, 1.745, 8.196], [5.075, 1.471, 10.487], [9.834, 4.478, 6.842], [4.233, 6.293, 10.527], [3.406, 5.081, 14.713], [0.793, 3.016, 11.906], [1.863, 9.152, 6.997], [10.144, 7.732, 7.778], [6.03, 9.548, 5.286], [9.42, 3.087, 6.036], [0.948, 4.583, 6.99], [9.185, 1.55, 6.596], [3.348, 5.159, 8.174], [5.749, 6.631, 10.168], [7.209, 9.273, 7.622], [2.166, 7.961, 5.882], [7.732, 0.429, 18.503], [10.388, 8.597, 9.156], [4.773, 5.662, 14.06], [1.078, 0.036, 7.358], [4.611, 9.432, 7.465], [5.838, 8.989, 8.42], [5.655, 7.423, 8.808], [6.17, 3.09, 17.825], [8.71, 5.834, 19.374], [1.672, 4.342, 23.791], [5.555, 9.364, 17.738], [5.619, 7.741, 20.239], [4.111, 0.833, 23.841], [0.568, 9.51, 16.054], [5.611, 0.979, 20.228], [1.707, 2.595, 21.834], [6.101, 5.641, 17.821], [1.671, 0.842, 23.787], [6.924, 7.836, 23.792], [8.788, 2.744, 19.521], [5.549, 4.336, 22.318], [0.3, 4.338, 22.316], [8.217, 6.085, 23.416], [0.61, 4.392, 20.229], [6.823, 2.4, 19.614], [5.285, 7.982, 15.226], [9.674, 7.43, 18.322], [3.646, 3.988, 15.922], [4.114, 4.335, 23.842], [5.548, 0.834, 22.319], [9.362, 0.838, 23.843], [7.798, 9.598, 16.24], [1.709, 9.586, 21.834], [10.209, 9.584, 18.199], [9.364, 4.337, 23.841], [2.506, 4.526, 13.44], [0.364, 7.768, 20.035], [9.68, 2.59, 22.026], [0.745, 5.93, 18.14], [2.841, 0.511, 19.676], [8.215, 9.585, 23.417], [9.685, 9.59, 22.028], [4.432, 2.585, 22.028], [9.684, 1.2, 18.322], [3.313, 2.534, 17.976], [6.959, 6.087, 21.832], [9.683, 6.087, 22.022], [8.667, 9.323, 12.871], [2.099, 2.453, 19.737], [3.154, 4.258, 19.847], [7.344, 4.46, 16.604], [8.214, 2.587, 23.418], [4.434, 9.584, 22.025], [6.96, 9.581, 21.835], [6.923, 4.339, 23.788], [1.673, 7.836, 23.785], [2.145, 2.411, 16.279], [1.71, 6.084, 21.829], [4.434, 4.261, 18.218], [7.756, 8.131, 18.499], [4.434, 6.084, 22.025], [0.298, 0.84, 22.318], [10.16, 7.747, 16.377], [0.813, 2.788, 18.229], [5.883, 4.327, 20.084], [1.438, 9.54, 19.456], [9.905, 4.27, 18.564], [9.365, 7.835, 23.838], [2.886, 8.097, 19.614], [0.3, 7.836, 22.313], [5.552, 7.834, 22.318], [2.964, 6.084, 23.414], [2.964, 2.586, 23.417], [4.114, 7.834, 23.842], [6.768, 6.268, 19.636], [2.965, 9.583, 23.416], [6.957, 2.585, 21.835], [6.92, 0.835, 23.788], [2.082, 6.098, 19.67], [0.161, 7.014, 13.41], [10.275, 0.144, 14.391], [0.318, 5.826, 15.403], [9.375, 2.234, 14.977], [8.925, 2.822, 17.068], [2.545, 6.267, 15.423], [3.708, 7.792, 16.784], [0.365, 0.892, 20.041], [8.699, 7.317, 12.016], [9.141, 5.346, 16.906], [0.476, 1.021, 16.602], [7.174, 3.251, 15.052], [1.293, 7.833, 13.482], [3.5, 6.055, 18.109], [2.171, 7.925, 12.399], [4.613, 9.631, 19.666], [2.155, 9.276, 17.329], [6.879, 9.5, 14.32], [6.563, 2.236, 14.392], [1.569, 8.587, 14.585]]}, "structure_after_r2SCAN": {"cell_angstrom": [10.5, 10.5, 29.0], "elements": "O O O Si O Si Si Si O O O O O O Si O Si Si O O O O O O Si O Si O O Si Si Si O Si O O O Si Si O O O O O O O O Si O O O Si O Si O O O O O O Si O Si O Si O Si O Si O Si O O O O O O O Hf O O O O O O Hf Hf Hf O Hf O Hf O O Hf O O O O O O O O O O Hf O O Hf O O O O Hf O Hf Hf O O O O Hf O Hf O O Hf O O O Hf Hf O O Hf Hf Hf Hf O Hf Hf O O Hf O O Dy Dy O O Dy O Dy O O O B O O Dy O Dy B O", "tags": "10100011111111100111100011000101010111110011101110101110000000100111000011211211212212221111122212121121122211221111222221211221111121222221222111111111111111111111", "positions_angstrom": [[6.052, 7.517, 12.008], [4.009, 0.845, 5.753], [3.015, 2.132, 11.879], [4.506, 9.771, 5.868], [3.148, 3.468, 6.22], [2.521, 4.906, 6.817], [3.688, 5.008, 9.74], [8.342, 3.072, 8.929], [4.967, 2.413, 13.615], [9.158, 8.352, 10.064], [9.358, 3.844, 12.936], [0.549, 9.972, 11.565], [2.391, 4.44, 10.474], [6.823, 6.105, 14.188], [6.799, 9.52, 16.971], [4.399, 2.02, 8.113], [7.486, 9.611, 6.059], [5.337, 2.581, 9.268], [2.728, 1.25, 14.388], [4.542, 0.092, 12.466], [7.014, 1.148, 13.788], [7.993, 0.663, 5.918], [10.472, 0.589, 6.302], [8.596, 8.468, 5.645], [4.554, 10.551, 10.775], [7.261, 6.132, 10.481], [9.773, 7.464, 6.201], [3.448, 8.718, 5.157], [9.188, 4.302, 8.33], [3.755, 1.456, 13.163], [3.411, 1.947, 6.815], [5.532, 6.739, 13.457], [0.634, 7.739, 5.311], [9.578, 2.899, 11.681], [2.069, 1.305, 7.474], [3.053, 10.028, 10.448], [8.572, 3.191, 10.49], [9.706, 10.337, 12.416], [2.055, 3.427, 11.67], [6.773, 2.921, 8.676], [2.666, 6.396, 6.109], [0.243, 10.16, 8.698], [9.226, 1.343, 12.053], [4.864, 3.945, 9.918], [0.508, 3.656, 15.093], [9.349, 5.873, 6.128], [5.63, 9.612, 9.958], [1.826, 9.094, 11.011], [1.284, 8.135, 9.833], [8.902, 1.745, 8.196], [5.19, 1.486, 10.435], [9.834, 4.478, 6.842], [4.331, 6.266, 10.535], [3.121, 5.014, 14.116], [0.623, 2.86, 11.243], [1.863, 9.152, 6.997], [10.144, 7.732, 7.778], [6.03, 9.548, 5.286], [9.42, 3.087, 6.036], [0.948, 4.583, 6.99], [9.185, 1.55, 6.596], [3.348, 5.159, 8.174], [5.864, 6.816, 10.363], [7.209, 9.273, 7.622], [2.166, 7.961, 5.882], [7.358, 0.428, 17.667], [10.4, 8.599, 9.106], [4.435, 5.556, 13.311], [1.078, 0.036, 7.358], [4.611, 9.432, 7.465], [5.838, 8.989, 8.42], [5.655, 7.423, 8.808], [5.865, 3.337, 17.071], [8.31, 5.896, 18.661], [1.237, 4.477, 23.084], [5.157, 9.37, 16.948], [5.224, 7.883, 19.506], [3.676, 0.968, 23.134], [0.354, 9.589, 15.627], [5.234, 1.112, 19.476], [1.272, 2.731, 21.127], [5.724, 5.87, 17.0], [1.236, 0.977, 23.08], [6.489, 7.972, 23.085], [8.348, 2.803, 18.866], [5.114, 4.472, 21.611], [-0.134, 4.474, 21.608], [7.782, 6.22, 22.708], [0.193, 4.49, 19.536], [6.385, 2.604, 18.911], [4.935, 8.015, 14.265], [9.311, 7.508, 17.655], [3.413, 4.06, 15.407], [3.679, 4.47, 23.135], [5.114, 0.97, 21.612], [8.927, 0.973, 23.136], [7.367, 9.426, 15.477], [1.274, 9.722, 21.126], [9.867, 9.645, 17.575], [8.93, 4.472, 23.134], [2.164, 4.254, 13.046], [-0.035, 7.824, 19.344], [9.245, 2.725, 21.318], [0.352, 5.972, 17.417], [2.441, 0.673, 19.112], [7.78, 9.72, 22.71], [9.25, 9.725, 21.321], [3.997, 2.72, 21.321], [9.257, 1.255, 17.742], [3.039, 2.647, 17.437], [6.524, 6.223, 21.125], [9.248, 6.223, 21.315], [8.429, 9.302, 12.401], [1.76, 2.64, 19.129], [2.769, 4.478, 19.138], [6.96, 4.707, 15.789], [7.779, 2.722, 22.711], [3.999, 9.719, 21.318], [6.525, 9.717, 21.127], [6.488, 4.474, 23.081], [1.238, 7.971, 23.078], [1.8, 2.437, 15.849], [1.275, 6.219, 21.122], [4.056, 4.48, 17.49], [7.37, 8.185, 17.818], [3.999, 6.22, 21.318], [-0.137, 0.976, 21.611], [9.93, 7.824, 15.764], [0.479, 2.865, 17.636], [5.479, 4.5, 19.339], [1.07, 9.667, 18.921], [9.507, 4.344, 17.875], [8.93, 7.97, 23.131], [2.476, 8.205, 19.185], [-0.134, 7.971, 21.606], [5.117, 7.97, 21.611], [2.53, 6.219, 22.707], [2.529, 2.722, 22.71], [3.679, 7.969, 23.135], [6.387, 6.43, 18.906], [2.53, 9.719, 22.709], [6.522, 2.721, 21.128], [6.486, 0.971, 23.081], [1.69, 6.274, 18.99], [0.208, 7.242, 13.069], [10.052, 0.025, 13.967], [0.084, 5.84, 14.894], [9.142, 2.25, 14.506], [8.583, 2.943, 16.464], [2.3, 6.254, 14.714], [3.352, 7.97, 15.885], [-0.076, 0.974, 19.417], [8.688, 7.196, 11.697], [8.707, 5.481, 16.182], [0.111, 1.111, 16.072], [6.993, 3.368, 14.307], [1.378, 7.953, 13.258], [3.114, 6.302, 17.391], [2.293, 8.145, 12.232], [4.204, 9.762, 18.901], [1.962, 9.455, 16.912], [6.535, 9.573, 13.565], [6.306, 2.288, 13.885], [1.696, 8.672, 14.396]]}, "notes_on_the_results": {"known_limit": "Where our DFT code holds a lanthanide's 4f shell in the core, it uses pslibrary's PAW files with an added f projector. That projector was set by agreement with VASP, so a repeat in VASP isn't wholly independent. "}, "run_times": ["melt and quench of 2 cells with the learned potential PET-MAD, 64 runs (164 atoms): 3,274 to 5,510 s each on 4 vCPUs (AMD EPYC).", "r²SCAN relaxation in our DFT code, 128 runs (164 atoms): 138 to 979 s each on 16 vCPUs (AMD EPYC, Intel Xeon).", "HSE06 single point in our DFT code, 4 runs (164 atoms): 504 to 807 s each on 16 vCPUs (AMD EPYC)."]}